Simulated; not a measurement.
{"material": "amorphous Si₅₆H₃₅O₉ at 1.844 g/cm³", "family": "covalent amorphous films", "design": {"base": "Si", "second": "H", "second_percent": 35, "third": "O", "third_percent": 9, "fourth": null, "fourth_percent": 0, "packing": 85}, "nominal_atomic_percent": {"H": 35.0, "O": 9.0, "Si": 56.0}, "method": "Learned potentials (NEPs) cooled 6 melts of about 132 atoms (starting temperature 2400 to 2900 K) at 5.5 to 86 K/ps, at the design's density. Of several coolings of each, the amorphous one of lowest energy was annealed by the learned potential PET-MAD. The amorphous ones were 6 from NEP89. r²SCAN+rVV10 then relaxed each glass's atoms at 0 K. Springs hindered gas molecules from forming while it was hot, and O from bonding to C or H. The density is an input. So fast a quench leaves far more dangling bonds than a real film has, and the composition may really crystallise or unmix. VASP then calculated the cells in r²SCAN+rVV10 at one k-point, without spin. A cell counts as relaxed if no force is over 0.15 eV/Å. A learned potential proposes how the ions follow a strain or a field, and directions in which it slides are pinned. That can leave one cell's modulus a fifth too high. The moduli are Voigt's averages, an upper bound. Neighbours are counted within 0.4 Å of the sum of their covalent radii but not across four-membered rings, and their means are over the atoms other than hydrogen. The mean bond length averages each kind of bond's median, and leaves out bonds to hydrogen. The formation energy is from the elements' crystals and molecules, whose runs had their own cutoff and k-meshes, with no correction. The electrons' responses are plain r²SCAN's. The spectrum is of independent electrons on a finer mesh, with the empty bands raised by HSE06's shift. The index is at 633 nm, from ε∞ in a finite field, with that spectrum's dispersion. A defect's absorption can pull a cell's index below √ε∞.", "check_against_measurements": {"summary": "Against measurements on deposited films, at their measured densities, this method's mean error, and its root-mean-square error in a change, were: Young's modulus 15% high and 31% (9 cases, and 4 with no value); index 31% high and 76% (10 cases, and 7 with no value); dielectric constant κ 4% low and 23% (13 cases, and 1 with no value). Over amorphous materials of all sorts, they were 1% high and 2% for 50 bond lengths, and 1% high and 13% for 53 coordination numbers. The index did no better than predicting no change. No formation energy or thermal conductivity was compared.", "properties": {"Young's modulus": {"bar": "missed, with an error in a change of 31%, against a bar of 22% and 143% for predicting no change", "least_change_taken_as_resolved": "37%"}, "dielectric constant κ": {"bar": "missed, with an error in a change of 23%, against a bar of 15% and 40% for predicting no change", "least_change_taken_as_resolved": "27%"}, "mean bond length": {"bar": "missed, with an error in a change of 2.7% among films, against a bar of 2% and 22% for predicting no change", "least_change_taken_as_resolved": "4%"}, "mean coordination number": {"bar": "missed, with an error in a change of 13% (15% among films), against a bar of 10% and 69% for predicting no change", "least_change_taken_as_resolved": "17%"}}, "failed": {"refractive index": "an error in a change of 76%, against a bar of 3.5% and 18% for predicting no change"}}, "density_g_per_cm3": {"mean": 1.844, "standard_error": 0.0, "cells": 6}, "youngs_modulus_gpa": {"mean": 47.326, "standard_error": 2.242, "cells": 6}, "refractive_index": {"mean": 2.84, "standard_error": 0.01, "cells": 2}, "static_dielectric_constant": {"mean": 8.322, "standard_error": 0.624, "cells": 2}, "mean_coordination": {"mean": 3.71, "standard_error": 0.009, "cells": 6}, "mean_bond_length_angstrom": {"mean": 2.226, "standard_error": 0.003, "cells": 6}, "formation_energy_ev_per_atom": {"mean": -0.218, "standard_error": 0.011, "cells": 6}, "pressure_gpa": {"mean": 0.812, "standard_error": 0.212, "cells": 6}, "reuss_lower_bound_on_youngs_modulus_gpa": 39.927, "neighbours": {"H": {"Si": {"number": 1.018, "median_distance_angstrom": 1.489}}, "O": {"Si": {"number": 2.0, "median_distance_angstrom": 1.637}}, "Si": {"H": {"number": 0.636, "median_distance_angstrom": 1.489}, "O": {"number": 0.321, "median_distance_angstrom": 1.637}, "Si": {"number": 3.027, "median_distance_angstrom": 2.351}}}, "notes_on_the_results": {"remarks": ["Cell 3 gave no response to a field. Its ε∞ was very uneven or far too large, as a level in the gap can make it, and is left out.", "Cell 4 gave no response to a field. Its ε∞ was very uneven or far too large, as a level in the gap can make it, and is left out.", "HSE06's highest filled and lowest empty levels at Γ, which may be a defect's, lie 1.60, 1.01, 0.56, 1.13 eV apart in the cells. It puts the six levels on each side of the gap 0.44 eV further apart, on average, than r²SCAN does.", "The cells' own indices are 2.851, 2.831.", "These cells' mean spectrum absorbs at the index's wavelength (α is about 30,000 cm⁻¹), so that figure is the real part."]}, "run_times": ["melt and quenches on learned NEPs in LAMMPS, and an anneal on PET-MAD-S 1.6, 6 runs (130 to 132 atoms): 7,752 to 8,221 s each on 4 vCPUs (AMD EPYC).", "r²SCAN+rVV10 relaxation in VASP, 6 runs (130 to 132 atoms): 588 to 2,159 s each on 16 vCPUs (AMD EPYC, Intel Xeon).", "r²SCAN response to a field in VASP, 4 runs (131 to 132 atoms): 1,903 to 2,511 s each on 16 vCPUs (AMD EPYC, Intel Xeon).", "r²SCAN+rVV10 force constants in VASP, 4 runs (131 to 132 atoms): 1,107 to 1,960 s each on 16 vCPUs (AMD EPYC, Intel Xeon).", "r²SCAN+rVV10 elastic constants in VASP, 6 runs (130 to 132 atoms): 1,657 to 2,328 s each on 16 vCPUs (AMD EPYC, Intel Xeon).", "HSE06 levels in VASP, 4 runs (131 to 132 atoms): 111 to 185 s each on 16 vCPUs (AMD EPYC, Intel Xeon).", "r²SCAN optical spectrum in VASP, 4 runs (131 to 132 atoms): 762 to 970 s each on 16 vCPUs (AMD EPYC, Intel Xeon).", "r²SCAN response to a field in VASP (again, by damped steps, as the Born charges had missed their sum rule), 2 runs (131 to 132 atoms): 11,233 to 11,572 s each on 16 vCPUs (AMD EPYC)."]}